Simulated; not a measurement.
{"film": "Ir", "face": "Ir(111)", "precursor": "IrH(CO)4", "co_reactants": ["NH3"], "about": "A calculated cycle of thermal atomic layer deposition (ALD), in growth on one face of the film itself, so it says nothing of nucleation on another material. Its values are calculated, and use a measurement only where they say so. The precursor and the process may never have been tried, and volatility wasn't calculated. * marks an adsorbed species, (g) a gas and (s) a solid. Formulas show which atoms are joined, and no multiple bonds.", "caveat": "In rev-vdW-DF2's tests of this slab with Cl, CO and an adatom, a finer k-mesh than the energies' moved an energy of adsorption by up to 0.02 eV (1.0%), a wider cell (where the site was the same) by 0.05 eV (2.3%), and more held layers by 0.06 eV (2.9%), where the percentages are of those energies' mean size.", "series": ["Thermal ALD on Ir(111) with NH3, in which the metal's precursor changes", "Thermal ALD on Ir(111) from IrH(CO)4, in which the co-reactant changes", "Thermal ALD from IrH(CO)4 and NH3, in which the film or its face changes"], "conditions": "IrH(CO)4 at 10 Pa for 2 s, then NH3 at 100 Pa for 10 s, each followed by 5 s in vacuum.", "method": {"slab": "The slab was cut from the crystal at rev-vdW-DF2's lattice (a = 3.859 Å), and is 11.1 Å thick, with its lowest 67% of atoms held.", "dft": "Plane-wave PAW DFT in our DFT code. Each adsorbed fragment and each step was calculated alone on a slab about 11 to 14 Å wide. Learned potentials proposed poses and paths, and rev-vdW-DF2 gave the structures and the adsorbates' harmonic vibrations. r²SCAN+rVV10, optB88-vdW and RPBE are single points on those. optB88-vdW is close kin to rev-vdW-DF2, so their agreement shows little. RPBE has no dispersion, and can leave a molecule unbound on those structures, which acts as a false barrier to its landing, so its kinetics means little for bulky precursors.", "network": "The steps were listed by rule: the loss of each ligand, the scissions of small fragments, chosen transfers of H and of ligands, and the ways to volatile products. A step outside that list may be faster. A metal complex or silane that any of our cycles doses is taken only in the pose in which it lands, even where a step makes it on the face. Some have a form that is lower by 0.2 to about 2 eV, so such a step can be far too slow. No step here joins C* to C2*, which can matter. ", "rates": "Harmonic transition-state theory, on the adsorbates' own modes less a saddle's lowest, with those under 50 cm⁻¹ raised to that, and ideal gases with their full entropy. There's no tunnelling, and equivalent paths count once. Diffusion and a molecule's landing in its adsorbed state are assumed to have no barrier. An atom joins or leaves a solid, with no barrier, as a bare adatom. On a flat face a lone one usually lies well above the solid, so the last ligand may leave more easily at a real step or island. A metal atom can also do so with one of the face's O, as at a kink, and in a further run with one halogen. Either can give etching, which may or may not be real. Where DFT's layers of a compound film's own elements, or of Al or Zn, gather into islands, atoms also pass straight between those and the solids, which can speed etching as well as growth, though a step's values are a lone adatom's. Other atoms first have to leave theirs.", "simulation": "Our own mean-field rate equations, with 15 sites a nm² and nothing fitted to measurements, ran from the clean face for up to 100 cycles. Residues can go on building up for thousands, so even a growth that isn't marked as still changing may later fall, or stop. By-products never return, one with a metal, Si or B but no C or H leaves no faster than its vapour pressure in that functional allows (where it isn't also a reactant, and the calculated solids and 100 Pa of O2 can make it up; RPBE's is often many powers of ten above the others', and can give false etching), and the face keeps its structure. In a cycle, residues stay on top and block the face, and a solid that their chemical potentials favour is only noted. The precursor was also run by itself, on the steps that all its cycles on this face share, and once more with its metal's carbides, nitrides, oxides and phosphides free to grow and one atomic layer of the film within reach. Any carbon of its own can also become graphite, with no barrier, in a third such run, and in no other. In those three its own O, and its N except on a nitride, are crowded as its other fragments are. No other solid has a surface of its own, so the model can miss the growth of an oxide that ends a real window. The cycles ended sooner only where they repeated exactly, or were very slow to integrate. Any others are marked as still changing if their deposit varied by over 5% plus 0.005 atoms a nm² in the last 30, unless they swing. A swing's mean can depend on the time steps. Bare foreign adatoms that are under 1e-20 a site name no solid, unless the face also holds islands of them, or bare carbon chains.", "crowding": "A fragment's binding weakens as in DFT's layers of it, or of one with the same two or more atoms other than H, and steeply beyond the densest, which a small cell can make too sharp for a large ligand. Any other, and NH3, is raised by the layer's spreading pressure times its van der Waals footprint, and if it's volatile by at most its binding. Any attraction in DFT's layers is left out, unless single atoms gather into islands. A gas with a calculated vapour pressure counts as volatile above 1e-4 Pa, a sharp switch that can itself start or stop the growth. Only this cycle's own layers lend their curves, so another cycle on this face may crowd the same fragment differently. A molecule that may lie on top of the layer takes almost no room, so one that evaporates slowly can pile up past a layer. A metal complex's saddle is raised as its reactants are, and any other by the mean of its two sides. There are no hydrogen bonds between unlike species, so NH3 and H2O are hindered too much. In 5678 of our rev-vdW-DF2 calculations of a fragment or a saddle in a layer of another, made after this rule was chosen, the mean rise was 0.52 eV, and 0.80 eV by this rule, whose mean error was 0.50 eV (77% of the rises' mean size). 40% of those layers were of O, CO, Cl or F, and 75% on pure metals. A full layer can jam, since a step's products need their whole size in it, which can give a false lack of growth. Growth can be very sensitive to those sizes: making one residue 7% smaller cut one cycle's a hundredfold, and giving fragments that differ only in H their own sizes, in place of one, moved some onsets by over 200 K, in several functionals alike. The model also assumes that H crowds only H, that bare metal atoms crowd only each other, that a co-reactant's own O, N, halogen, Si, B, Al or Zn species crowd only each other (but for O beside a halide or oxide precursor), and that all the rest crowd each other. In DFT's layers those groups do crowd each other. The assumption stands in for a real layer's defects and for reactions on top of it, so the groups' amounts can add up to more than a real face holds. One further run has a single group."}, "checks_against_measurements": ["This model missed our pass mark against published processes (70% of each outcome right, and temperatures within 50 K, better than guessing their median and 75% in order). So did an earlier version, whose cases guided its changes. It ran at its own doses, on flat faces, and is fitted to no case, but wasn't built blind to any. Growth counted, self-limited or not, at any temperature that the paper tried, unless one foreign solid stayed favoured. The figures are rev-vdW-DF2's. Its new cases are too few for a pass. Of 6 processes that grew the metal, it grew it in 3, but all of those are just old cases with one more dose. In 6 that grew an oxide or a nitride, it grew no metal, but nothing else either. For 7 precursors, its temperatures of decomposition were a mean 219 K from the published ones (42% of the absolute temperature; +162 K with its sign), or 120 K (23%; +40 K) if their carbon can become graphite, against 85 K for guessing their median. Many of the published ones are only upper bounds, and one is disputed. On the old cases, which are no test of the changes, it grew the metal in 19 of the 24 that did (RPBE in 4, and rev-vdW-DF2 in 2 if every adsorbate crowds every other), and wrongly in 3 of the 11 that didn't. It was off by 78 K (16%; +58 K) in 18 lowest reported temperatures of growth, against 47 K for guessing, and by 267 K (50%; +255 K) in 8 of decomposition, or 126 K (24%; +37 K) with graphite, against 86 K. Temperatures outside 50 to 650 °C count as those ends, and without graphite 9 of the 15 precursors didn't decompose below 650 °C. Most of the processes that grew the metal burn the ligands of Ru, Rh or Ir, and none confirms the model's growth from a chloride, or of a silicide or an aluminide.", "Against the tabulated enthalpies of 26 whole reactions of 12 precursors (halides, carbonyls and RuO₄), for each molecule of precursor, the mean absolute error was 1.57 eV (47% of the mean size) in rev-vdW-DF2, 1.59 (47%) in r²SCAN+rVV10, 1.94 (57%) in optB88-vdW and 1.76 (52%) in RPBE. Every one was too far uphill in every method, so the methods' spread doesn't show this error. VASP repeated three of them in all but RPBE, and was a further 0.05 to 0.36 eV uphill (2% to 13% of the error). In rev-vdW-DF2, 93 differences between them of over 0.3 eV (5.1 on average) were 15% off, and 95% had the right sign. So rev-vdW-DF2 missed our pass mark (0.5 eV and 15%). For 3 that burn two precursors' ligands, the mean absolute error was 5.53 eV (8.9% of the mean size) in rev-vdW-DF2, 4.46 (7.1%) in r²SCAN+rVV10, 5.67 (9.1%) in optB88-vdW and 4.88 (7.8%) in RPBE. So rev-vdW-DF2 missed our pass mark (the same).", "Against 15 barriers of small molecules on Ru, Rh, Ir and NiAl, derived from measurements (three are those of functionals that match molecular beams, one of them RPBE), the mean absolute error was 0.41 eV (46% of the mean size) in rev-vdW-DF2, 0.50 (55%) in r²SCAN+rVV10, 0.35 (39%) in optB88-vdW and 0.16 (18%) in RPBE. On average rev-vdW-DF2 put the 7 from the gas 0.56 eV (77%) too low, the 5 splittings on the surface 0.29 eV (31%) too low and the 3 recombinations 0.28 eV (22%) too high. In rev-vdW-DF2, 29 differences between them of over 0.2 eV (0.87 on average) were 58% off, and 86% had the right sign. So rev-vdW-DF2 missed our pass mark (0.2 eV and 25%, with differences under 50% off and 85% right in sign). RPBE met it. Trends between faces are barely tested. No measured case had a halogen, a precursor or a large ligand, or was on Mo or a silicide.", "Against 9 binding energies of H, O and small molecules on Ru, Rh and Ir, derived from measurements, the mean absolute error was 0.33 eV (29% of the mean size) in rev-vdW-DF2, 0.49 (43%) in r²SCAN+rVV10, 0.33 (29%) in optB88-vdW and 0.29 (25%) in RPBE. In rev-vdW-DF2, all of them were too strong. RPBE's error is mostly that of NH₃ and two alkanes, which it binds too weakly or not at all. In rev-vdW-DF2, 7 differences between them of over 0.2 eV (0.61 on average) were 25% off, and 100% had the right sign. So rev-vdW-DF2 missed our pass mark (0.2 eV and 25%, with differences under 50% off and 85% right in sign). Trends between faces are barely tested. No measured case had a halogen, a precursor or a large ligand, or was on Mo or a compound."], "this_network": {"fragments": 55, "steps": {"with a saddle": 88, "with no saddle on their lowest proposed path": 2, "with an estimated top": 2, "dropped, since a fragment of theirs falls apart by itself": 1}, "layers": 16}, "how_steps_are_given": "Each functional's list is the reaction energy and the barrier (electronic, in eV), and log10 of the rate constant per second at 200, 300 and 400 °C. All are for the bare face, and count from reactants that lie apart, so crowding changes them. A rate is the constant times each reactant's coverage, and a landing's is for one site at its dose's pressure. The bonds and the prefactor are rev-vdW-DF2's, and the prefactor goes with the electronic barrier at 300 °C. The lists of fastest steps rank only scissions, chosen transfers and desorption, and not additions or most other reverse steps, which may be faster.", "cycle": {"simulation": "rev-vdW-DF2's at 75 °C", "outcome": "unlimited growth", "its last cycle's balance for each Ir atom, to two figures, without traces but with side reactions, which an endless supply of gas can make huge": "IrH(CO)4(g) → Ir(s) + 4 CO(g) + 0.5 H2(g)", "route": "One closed route along that cycle's net flows, for one unit of Ir. Others run beside it, so its net reaction needn't be the balance. On balance this route takes up no NH3.", "net": {"reaction": "IrH(CO)4(g) → Ir(s) + 4 CO(g) + 1/2 H2(g)", "electronic energy, and free energy at 200, 300 and 400 °C with each gas at 1 bar, in eV": {"rev-vdW-DF2": [2.59, 0.12, -0.35, -0.81], "r²SCAN+rVV10": [2.79, 0.32, -0.15, -0.61], "optB88-vdW": [2.49, 0.02, -0.45, -0.91], "RPBE": [2.6, 0.12, -0.34, -0.81]}, "agreement": "The functionals agree on the sign at 300 °C, where they differ by up to 0.30 eV, or 93% of its mean size.", "by_other_methods": {"about": "Enthalpy at 298 K, partly from measurement. The gases and the solid's free atoms are in each method, in Gaussians, with rev-vdW-DF2's vibrations. The atoms condense by their elements' measured enthalpies of sublimation (CRC Handbook, 2000), and a compound forms from its elements in rev-vdW-DF2. It has no spin–orbit coupling, whose lowering of a heavy atom would put deposition further downhill. No rate or simulation uses it. Against the tabulated enthalpies of 12 reductions of gaseous halides and oxides by H₂, the mean absolute error was 0.46 eV (20% of the mean size) in ωB97M-V, 0.55 (23%) in ωB97M(2) and 0.35 (15%) in CCSD(T). So ωB97M-V missed our pass mark (0.5 eV and 15%). On the 26 reactions by which the slabs' methods were checked, the mean absolute error was 0.72 eV (21% of the mean size) in ωB97M-V, 0.85 (25%) in ωB97M(2) and 0.32 (9.4%) in CCSD(T). On the 3 that burn ligands, the mean absolute error was 1.68 eV (2.7% of the mean size) in ωB97M-V, 1.68 (2.7%) in ωB97M(2) and 0.32 (2.1%) in CCSD(T) (on the 1 that gave a value). No scored case had Rh or Ir.", "enthalpy_at_25_°C_eV": {"CCSD(T)": 1.64, "ωB97M-V": 1.5, "ωB97M(2)": 2.29}}}, "doses": [{"dose": "IrH(CO)4", "sum": "IrH(CO)4(g) → Ir(s) + 4 CO(g) + 1/2 H2(g)", "steps": [{"step": "IrH(CO)4(g) → IrH(CO)2* + 2 CO*", "note": "No minimum was found for IrH(CO)4*, whose pieces stand for it.", "rev-vdW-DF2": [-4.91, 0.0, 3.7, 3.6, 3.6], "r²SCAN+rVV10": [-5.63, 0.0, 3.7, 3.6, 3.6], "optB88-vdW": [-4.89, 0.0, 3.7, 3.6, 3.6], "RPBE": [-3.58, 0.0, 3.7, 3.6, 3.6]}, {"step": "IrH(CO)2* + CO* → IrH(CO)3*", "rev-vdW-DF2": [0.48, 0.5, 7.1, 8.0, 8.7], "r²SCAN+rVV10": [0.54, 0.56, 6.4, 7.5, 8.2], "optB88-vdW": [0.51, 0.51, 7.0, 8.0, 8.6], "RPBE": [0.57, 0.57, 6.4, 7.4, 8.2], "bonds_at_the_saddle": "Ir–C 2.43 Å", "log10_prefactor": 12.4}, {"step": "IrH(CO)3* → Ir(CO)3* + H*", "rev-vdW-DF2": [-0.15, 0.12, 12.3, 12.5, 12.7], "r²SCAN+rVV10": [-0.14, 0.14, 12.1, 12.3, 12.5], "optB88-vdW": [-0.17, 0.12, 12.3, 12.5, 12.6], "RPBE": [-0.15, 0.12, 12.3, 12.5, 12.7], "bonds_at_the_saddle": "Ir–H 2.63 Å", "log10_prefactor": 13.6}, {"step": "Ir(CO)3* → Ir(CO)2* + CO*", "rev-vdW-DF2": [-0.28, 0.08, 12.1, 12.2, 12.3], "r²SCAN+rVV10": [-0.33, 0.08, 12.0, 12.2, 12.3], "optB88-vdW": [-0.31, 0.05, 12.4, 12.5, 12.6], "RPBE": [-0.39, 0.05, 12.4, 12.5, 12.6], "bonds_at_the_saddle": "Ir–C 2.45 Å", "log10_prefactor": 12.9}, {"step": "Ir(CO)2* → Ir(CO)* + CO*", "rev-vdW-DF2": [-0.04, 0.29, 9.3, 9.8, 10.2], "r²SCAN+rVV10": [-0.11, 0.22, 10.0, 10.4, 10.7], "optB88-vdW": [-0.03, 0.3, 9.2, 9.7, 10.1], "RPBE": [0.04, 0.43, 7.8, 8.6, 9.2], "bonds_at_the_saddle": "Ir–C 2.98 Å", "log10_prefactor": 12.4}, {"step": "Ir(CO)* → Ir* + CO*", "rev-vdW-DF2": [0.11, 0.48, 7.4, 8.2, 8.8], "r²SCAN+rVV10": [0.08, 0.45, 7.6, 8.4, 9.0], "optB88-vdW": [0.12, 0.52, 6.9, 7.9, 8.5], "RPBE": [0.26, 0.73, 4.7, 6.0, 7.0], "bonds_at_the_saddle": "Ir–C 2.27 Å", "log10_prefactor": 12.4}, {"step": "CO* → CO(g)", "times": "4", "rev-vdW-DF2": [2.18, 2.18, -6.5, -2.7, 0.0], "r²SCAN+rVV10": [2.43, 2.43, -9.2, -4.8, -1.8], "optB88-vdW": [2.13, 2.13, -6.0, -2.3, 0.4], "RPBE": [1.8, 1.8, -2.5, 0.7, 2.9], "log10_prefactor": 16.5}, {"step": "2 H* → H2*", "times": "1/2", "rev-vdW-DF2": [0.96, 1.01, 4.0, 6.0, 7.3], "r²SCAN+rVV10": [1.18, 1.19, 2.2, 4.4, 6.0], "optB88-vdW": [0.88, 0.95, 4.7, 6.5, 7.8], "RPBE": [0.77, 0.93, 4.9, 6.7, 7.9], "bonds_at_the_saddle": "H–H 0.76 Å", "log10_prefactor": 14.9}, {"step": "H2* → H2(g)", "times": "1/2", "rev-vdW-DF2": [0.05, 0.05, 11.1, 11.0, 11.0], "r²SCAN+rVV10": [0.06, 0.06, 11.0, 10.9, 10.9], "optB88-vdW": [0.06, 0.06, 11.0, 10.9, 10.9], "RPBE": [-0.02, 0.0, 11.8, 11.6, 11.5], "log10_prefactor": 11.4}, {"step": "Ir* → Ir(s)", "reaction_energy_eV": {"rev-vdW-DF2": -1.83, "r²SCAN+rVV10": -1.93, "optB88-vdW": -1.73, "RPBE": -1.72}}]}]}, "competing_reactions": {"fastest_steps_of_each_reactant_and_ligand": {"NH3*": [{"step": "NH3* → NH3(g)", "rev-vdW-DF2": [1.3, 1.3, 2.8, 4.9, 6.5], "r²SCAN+rVV10": [1.48, 1.48, 0.9, 3.4, 5.2], "optB88-vdW": [1.28, 1.28, 3.1, 5.2, 6.7], "RPBE": [0.74, 0.74, 8.8, 9.9, 10.7], "log10_prefactor": 16.4}, {"step": "NH3* + O* → NH2* + OH*", "rev-vdW-DF2": [0.56, 1.03, 2.9, 4.5, 5.7], "r²SCAN+rVV10": [0.54, 1.13, 1.8, 3.6, 4.9], "optB88-vdW": [0.59, 1.02, 3.0, 4.6, 5.8], "RPBE": [0.64, 0.96, 3.6, 5.1, 6.2], "bonds_at_the_saddle": "N–H 1.41 Å, H–O 1.12 Å", "log10_prefactor": 13.6}, {"step": "NH3* + NH* → 2 NH2*", "rev-vdW-DF2": [0.52, 1.02, 2.5, 4.2, 5.4], "r²SCAN+rVV10": [0.5, 1.08, 2.0, 3.7, 5.0], "optB88-vdW": [0.53, 1.02, 2.5, 4.2, 5.4], "RPBE": [0.59, 1.04, 2.4, 4.1, 5.3], "bonds_at_the_saddle": "N–H 1.23 Å, H–N 1.35 Å", "log10_prefactor": 13.2}, {"step": "NH3* → NH2* + H*", "rev-vdW-DF2": [0.3, 1.32, 0.7, 2.7, 4.2], "r²SCAN+rVV10": [0.25, 1.41, -0.3, 2.0, 3.6], "optB88-vdW": [0.33, 1.33, 0.5, 2.6, 4.1], "RPBE": [0.44, 1.38, 0.0, 2.2, 3.8], "bonds_at_the_saddle": "N–H 1.66 Å", "log10_prefactor": 14.3}], "CO*": [{"step": "CO* → CO(g)", "values": "as above"}, {"step": "CO* → C* + O*", "rev-vdW-DF2": [1.25, 3.12, -20.5, -14.8, -10.8], "r²SCAN+rVV10": [1.18, 3.24, -21.8, -15.9, -11.8], "optB88-vdW": [1.36, 3.23, -21.7, -15.8, -11.7], "RPBE": [1.66, 3.49, -24.5, -18.1, -13.6], "bonds_at_the_saddle": "C–O 1.82 Å", "log10_prefactor": 12.6}]}, "the_precursor_alone": {"about": "One dose and purge of the precursor on the clean face at 400 °C, in rev-vdW-DF2's simulation.", "gases_given_off_less_taken_up_per_nm2": {"CO(g)": 460000, "IrH(CO)4(g)": -120000, "H2(g)": 58000}, "left_on_each_nm2": {}, "one_of_its_routes": "IrH(CO)4(g) → Ir(s) + 4 CO(g) + 1/2 H2(g)", "steps": [{"step": "IrH(CO)4(g) → IrH(CO)2* + 2 CO*", "values": "as above"}, {"step": "IrH(CO)2* → Ir(CO)2* + H*", "rev-vdW-DF2": [0.05, 0.18, 10.9, 11.2, 11.4], "r²SCAN+rVV10": [0.06, 0.18, 10.9, 11.1, 11.4], "optB88-vdW": [0.02, 0.2, 10.7, 11.0, 11.2], "RPBE": [0.03, 0.31, 9.5, 10.0, 10.4], "bonds_at_the_saddle": "Ir–H 2.36 Å", "log10_prefactor": 12.8}, {"step": "Ir(CO)2* → Ir(CO)* + CO*", "values": "as above"}, {"step": "Ir(CO)* → Ir* + CO*", "values": "as above"}, {"step": "CO* → CO(g)", "times": "4", "values": "as above"}, {"step": "2 H* → H2*", "times": "1/2", "values": "as above"}, {"step": "H2* → H2(g)", "times": "1/2", "values": "as above"}, {"step": "Ir* → Ir(s)", "values": "as above"}]}, "by_thermodynamics": {"about": "Each reactant's most favourable overall reaction by itself or with the film, whatever its rate, among the calculated solids and this network's gases, by rev-vdW-DF2's free energy at 300 °C.", "IrH(CO)4": {"reaction": "IrH(CO)4(g) → Ir(s) + 7/4 C(s) + 2 CO2(g) + 1/4 CH4(g)", "electronic energy, and free energy at 200, 300 and 400 °C with each gas at 1 bar, in eV": {"rev-vdW-DF2": [-2.73, -2.99, -3.06, -3.13], "r²SCAN+rVV10": [-2.81, -3.07, -3.14, -3.21], "optB88-vdW": [-2.6, -2.86, -2.94, -3.01], "RPBE": [-2.0, -2.26, -2.33, -2.4]}, "agreement": "The functionals agree on the sign at 300 °C, where they differ by up to 0.81 eV, or 28% of its mean size."}, "NH3": {"reaction": "NH3(g) → 3/2 H2(g) + 1/2 N2(g)", "electronic energy, and free energy at 200, 300 and 400 °C with each gas at 1 bar, in eV": {"rev-vdW-DF2": [0.84, -0.01, -0.12, -0.24], "r²SCAN+rVV10": [0.99, 0.14, 0.03, -0.09], "optB88-vdW": [0.77, -0.08, -0.19, -0.31], "RPBE": [0.8, -0.05, -0.16, -0.28]}, "agreement": "The functionals disagree on the sign at 300 °C, where they differ by up to 0.22 eV, or 176% of its mean size."}}, "decomposition_in_the_gas": {"method": "Single points in Gaussian bases in our DFT code, on PBE0-D3(BJ) structures, for the single steps that a search with the learned potential OrbMol-v2 found likeliest. Saddles have transition-state theory's rates, and bonds that break without one a ceiling, from rejoining at every collision. The rates are for 10 Pa of the vapour in 100 Pa of N2, and are forward ones alone, so less is lost where the products rejoin. Surfaces, chains and routes of several steps aren't counted, and can be far faster. Against 5 measured rates of silanes' and aluminium alkyls' eliminations at high pressure, the rates were off by a mean factor of 18.1 in ωB97M-V, 19.8 in PBE0-D3(BJ) and 86.0 in r²SCAN-D4. As free-energy barriers, in ωB97M-V, 8 differences between them of over 0.2 eV (0.68 on average) were 29% off, and 100% had the right sign. So ωB97M-V missed our pass mark (tenfold, with differences under 50% off and 85% right in sign). No transition metal's rate was checked, nor the slowing at low pressure. These rates aren't in the simulation.", "IrH(CO)4": {"fastest_at_400_°C": "IrH(CO)4 → IrH(CO)3 + CO", "log10 of a ceiling on the calculated channels' forward rate per second at 200, 300 and 400 °C": {"ωB97M-V": [4.3, 5.4, 6.0], "PBE0-D3(BJ)": [3.1, 4.5, 5.4], "r²SCAN-D4": [2.6, 4.2, 5.2], "ωB97M(2)": [3.8, 5.0, 5.8], "CCSD(T)": [4.7, 5.6, 6.1]}}, "NH3": {"fastest_at_400_°C": "NH3 → NH2 + H", "log10 of a ceiling on the calculated channels' forward rate per second at 200, 300 and 400 °C": {"ωB97M-V": [-38.2, -29.6, -23.6], "PBE0-D3(BJ)": [-36.8, -28.6, -22.7], "r²SCAN-D4": [-36.3, -28.1, -22.3], "ωB97M(2)": [-38.4, -29.8, -23.8], "CCSD(T)": [-37.9, -29.4, -23.5]}}}}, "simulated_growth": {"about": "Simulated every 25 °C. Growth is the metal's atoms a nm² in the last cycle, and counts from 0.15. It's unlimited, as in chemical vapour deposition, if it's over 30 or if a dose of the precursor by itself still deposits over a quarter as much after 200 to 1,900 s of it, on the shared steps, which lack any traps or routes that this cycle's add. That deposit may then still be changing, by tenfold or more. What one reactant deposits otherwise is named at about that share, and etching is a net loss of the metal. Such rates assume an endless supply of gas. Self-limited growth needn't be saturated, since the cycle may clear the residues that stop a reactant by itself. A window is where growth is self-limited, the metal's share of the deposit is within 9 at.% of the film's, the precursor doesn't go on depositing with its residues, and no foreign solid is named. One is named only if it's favoured at the end of every dose (in unlimited growth, of the precursor's), among the elements and the incomplete set of compounds, nearly all binary, that were calculated. The face also has to hold over one atom a nm² of each of its foreign elements, even if only in whole ligands, so a solid may be favoured within a window too. Of several, the one that gains most for each of its atoms is named, though another may be more stable. All four functionals put every checked deposition from a halide, a carbonyl or RuO4 too far uphill, by about half of its enthalpy's mean size, so a lack of growth, or etching, may be false even where they agree.", "doubt": "The precursor's carbon has no sink in the model's main runs, so any that stays shuts the face, and limits the growth by assumption. A lack of deposition by the precursor alone, or a window's upper end, is therefore no sign that it's stable. In the other limit, if its carbon can also become graphite with no barrier, which may be too easy, the precursor alone first goes on depositing at 75 °C in rev-vdW-DF2. Only bare C atoms and chains become graphite, so any other fragments can jam the face, and delay that by over 100 K.", "rev-vdW-DF2": {"outcomes": {"50 °C": "no growth of Ir", "75 to 650 °C": "unlimited growth"}, "°C": [100, 150, 200, 250, 300, 350, 400], "Ir in a cycle": [4.5, 88, 1800, 20000, 120000, 120000, 120000], "Ir from the precursor alone, with no sink for its carbon": [3.6, 88, 1800, 20000, 120000, 120000, 120000], "Ir from the precursor alone, if its residues can form solids, and its carbon graphite, with no barrier": [3.6, 88, 1800, 20000, 120000, 120000, 120000], "C left in broken ligands by its first dose": [0, 0, 0, 0, 0, 0, 0], "at_50_°C_where_the_cycles_give_no_growth": {"left_on_each_nm2": {"NH3*": 8.4, "Ir(CO)3*": 3.0, "H*": 0.59, "CO*": 0.33}, "most_limiting_step": "CO* → CO(g), in the dose and purge of IrH(CO)4. Its barrier on the bare face is 2.18 eV. Made ten times faster both ways, it raises the growth a few cycles later from 0.1 to 0.42, the most of 5 tried that pile up no residue. Over the last 20 of 200 more cycles the mean growth is 0.42 with that haste, and 0.1 without."}}, "r²SCAN+rVV10": {"outcomes": {"50 to 75 °C": "no growth of Ir", "100 to 650 °C": "unlimited growth"}, "°C": [100, 150, 200, 250, 300, 350, 400], "Ir in a cycle": [3.0, 15, 310, 4200, 34000, 120000, 120000], "Ir from the precursor alone, with no sink for its carbon": [1.9, 15, 310, 4200, 34000, 120000, 120000], "Ir from the precursor alone, if its residues can form solids, and its carbon graphite, with no barrier": [1.9, 15, 310, 4200, 34000, 120000, 120000], "C left in broken ligands by its first dose": [0, 0, 0, 0, 0, 0, 0], "at_75_°C_where_the_cycles_give_no_growth": {"left_on_each_nm2": {"NH3*": 8.6, "Ir(CO)3*": 2.8, "H*": 2.5, "CO*": 0.91}, "most_limiting_step": "CO* → CO(g), in the dose and purge of IrH(CO)4. Its barrier on the bare face is 2.43 eV. Made ten times faster both ways, it raises the growth a few cycles later from 0.091 to 0.43, the most of 5 tried that pile up no residue. Over the last 20 of 200 more cycles the mean growth is 1.4 with that haste, and 0.091 without."}}, "optB88-vdW": {"outcomes": {"50 °C": "no growth of Ir", "75 to 650 °C": "unlimited growth"}, "°C": [100, 150, 200, 250, 300, 350, 400], "Ir in a cycle": [6.8, 160, 3100, 32000, 130000, 120000, 120000], "Ir from the precursor alone, with no sink for its carbon": [6.0, 160, 3100, 32000, 130000, 120000, 120000], "Ir from the precursor alone, if its residues can form solids, and its carbon graphite, with no barrier": [6.0, 160, 3100, 32000, 130000, 120000, 120000], "C left in broken ligands by its first dose": [0, 0, 0, 0, 0, 0, 0], "at_50_°C_where_the_cycles_give_no_growth": {"left_on_each_nm2": {"NH3*": 8.1, "Ir(CO)3*": 2.8, "CO*": 0.44, "Ir(CO)2*": 0.2}, "most_limiting_step": "CO* → CO(g), in the dose and purge of IrH(CO)4. Its barrier on the bare face is 2.13 eV. Made ten times faster both ways, it raises the growth a few cycles later from 0.15 to 0.71, the most of 5 tried that pile up no residue. Over the last 20 of 200 more cycles the mean growth is 0.71 with that haste, and 0.15 without."}}, "RPBE": {"outcomes": {"50 °C": "no growth of Ir", "75 to 650 °C": "unlimited growth"}, "°C": [100, 150, 200, 250, 300, 350, 400], "Ir in a cycle": [5.0, 110, 2100, 23000, 120000, 120000, 120000], "Ir from the precursor alone, with no sink for its carbon": [3.5, 110, 2100, 23000, 120000, 120000, 120000], "Ir from the precursor alone, if its residues can form solids, and its carbon graphite, with no barrier": [3.5, 110, 2100, 23000, 120000, 120000, 120000], "C left in broken ligands by its first dose": [0, 0, 0, 0, 0, 0, 0], "at_50_°C_where_the_cycles_give_no_growth": {"left_on_each_nm2": {"Ir(CO)2*": 3.7, "H*": 0.081, "CO*": 0.053}, "most_limiting_step": "Ir(CO)* → Ir* + CO*, in the dose and purge of IrH(CO)4. Its barrier on the bare face is 0.73 eV. Made ten times faster both ways, it raises the growth a few cycles later from 0.058 to 0.18, the most of 6 tried that pile up no residue. Over the last 20 of 200 more cycles the mean growth is 0.18 with that haste, and 0.058 without. It makes a bare adatom, which real growth may not need."}}, "rev-vdW-DF2, if every adsorbate crowds every other": {"50 °C": "no growth of Ir", "75 to 650 °C": "unlimited growth"}}, "one_simulated_cycle": {"about": "Cycle 100 of rev-vdW-DF2's simulation at 75 °C, on each nm². Only the largest amounts are given.", "doses": [{"dose": "IrH(CO)4", "gases_given_off_less_taken_up": {"CO(g)": 5.6, "NH3(g)": 1.6, "IrH(CO)4(g)": -1.4, "H2(g)": 0.53}, "left_after_its_purge": {"NH3*": 3.6, "Ir(CO)3*": 2.4, "CO*": 2.0, "H*": 0.6, "N*": 0.24, "NH*": 0.086}}, {"dose": "NH3", "gases_given_off_less_taken_up": {"NH3(g)": -1.6, "H2(g)": 0.17, "CO(g)": 0.0078}, "left_after_its_purge": {"NH3*": 5.2, "CO*": 3.8, "Ir(CO)3*": 1.8, "H*": 0.26, "N*": 0.24, "NH*": 0.08}}]}, "simulated_window_up_to_400_°C": {"rev-vdW-DF2": "none", "r²SCAN+rVV10": "none", "optB88-vdW": "none", "RPBE": "none", "agreement": "No functional has one.", "rev-vdW-DF2, if every adsorbate crowds every other": "none"}}